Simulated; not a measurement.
{"formula": "Cu2PdF8", "space_group": "P2_1/c", "property": "altermagnetism and spin splitting", "method": {"name": "r²SCAN+U (U = 3 eV on Cu)", "program": "dft", "known_error": "Its classing of a given order agreed with a second analysis for all 137 antiferromagnets in our tests, and r²SCAN overstated the largest splitting by 40% in the one metal that we set against photoemission (Yang et al., arXiv:2405.12575)."}, "notes": ["These values belong to the calculated collinear order, which may well not be the real one, and another order would have others.", "The remaining notes are on the crystal's structure and ground state.", "In our tests on five chlorides and bromides, the gap in r²SCAN with a U was up to 1.5 eV too narrow. We have tested no fluoride, whose gap may be several eV too narrow.", "r²SCAN+U can choose the wrong magnetic order, or give one to a crystal that really has none.", "Where Cu is beyond divalent, the gap and the moments can be false: r²SCAN with a U gave both to LaCuO₃, whose films are paramagnetic metals (Wang et al., arXiv:2504.07369, 2025)."], "caution": "Some of these results are doubtful; see the notes after them.", "structure": {"cell": {"a": 4.859, "b": 11.745, "c": 5.265, "beta": 114.74}, "sites": [["Cu", "4e", 0.3036, 0.1701, 0.612], ["Pd", "2a", 0, 0, 0], ["F", "4e", 0.0097, 0.5904, 0.1985], ["F", "4e", 0.0708, 0.137, 0.8329], ["F", "4e", 0.5032, 0.7206, 0.11], ["F", "4e", 0.5767, 0.0244, 0.7838]], "relaxed_in": "r²SCAN+U (U = 3 eV on Cu)", "starting_structure": "a guess, made by putting other elements into another crystal's structure, and relaxing or resizing it with learned potentials"}, "values": {"is_altermagnet": true, "largest_spin_moment_within_a_sphere_μB": 0.78, "wave_type": "d", "mean_splitting_in_the_top_1_eV_of_filled_states_eV": 0.012, "mean_splitting_in_the_bottom_1_eV_of_empty_states_eV": 0.003, "largest_splitting_in_those_filled_states_eV": 0.086, "is_clearly_below_other_sorts_of_order": false, "best_other_order_less_best_altermagnet_meV_per_magnetic_atom": null}, "ground_state": {"method": "r²SCAN+U", "program": "dft", "energy_above_hull_meV_per_atom": 31, "magnetic_order": "antiferromagnetic"}, "notes_on_the_results": {"notes": ["In the calculated order, spins are opposed in all of the Cu–Cu pairs at 3.23 Å. The real crystal's pattern can be another.", "It is an altermagnet, of d-wave type. No translation or inversion takes one spin's atoms to the other's, but a twofold screw rotation does. So the two spins' bands are split, with a sign that changes across two surfaces through Γ. Of the orders that were searched, the best that isn't an altermagnet came out no higher than it. That compares the best order of each sort on the structure and k-points of the search's rougher runs, and so leaves out what each gains by relaxing. An order that alternates from cell to cell is no altermagnet. For each of the 7 distinct ways to double the cell, the one that is most like this order was also run, with no atom moved from this order's own relaxed structure. The lowest of those, which alternates across the (110) planes, lies within 0.5 meV per Cu of it, which is too close to rank.", "The splittings leave out spin–orbit coupling, and are between each band and the same band of the other spin at its k-point. A mean splitting is over a mesh of 251 k-points that is skewed to keep off the planes where symmetry allows no splitting. The largest splitting found in the top 1 eV of the filled states is 0.086 eV, between −0.31 and −0.23 eV from the valence top, at a point near k = (0.14, 0.33, −0.56). Bands are paired in order of energy, which understates a splitting where they cross. Here k is in the reciprocal axes of the conventional cell.", "The remaining notes are on the crystal's structure and ground state.", "The crystal's relaxation moved far from the starting structure."]}, "run_times": {"this_property": ["r²SCAN+U single point with band energies (22 atoms, 140 k-points, bands at 125 k-points, spin-polarised): 53 s on 16 vCPUs (AMD EPYC).", "r²SCAN+U single point, 8 runs (spin-polarised): from 27 s (22 atoms, 80 k-points) to 2.2 min (44 atoms, 40 k-points) on 16 vCPUs (Intel Xeon), summing to 9.4 min.", "Together these used 2.7 vCPU-hours."]}}